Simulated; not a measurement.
{"formula": "KDy2Cl7", "space_group": "P2_1/c", "property": "effective masses", "method": {"name": "r²SCAN+rVV10 without spin–orbit coupling or phonons, as the bare bands' conductivity masses, averaged over each edge's carriers at 300 K", "program": "Our DFT code and BoltzTraP2 26.3.1"}, "notes": ["A carrier's mass is the harmonic mean over directions.", "The distance to the next band is the least at one k-point, among the states within 0.1 eV of the edge.", "Real 4f levels, which are left out, can lie within the gap, and then take the place of a band edge.", "The remaining notes are on the crystal's structure and ground state.", "Dy is calculated as trivalent, with its 4f electrons held in the core, so their moment and levels are left out. Its PAW file is pslibrary's, regenerated with an added f projector that was set by agreement with VASP.", "The gap in r²SCAN+rVV10 is usually too narrow, but the 4f levels that are left out, above all Pr's and Tb's, can really lie inside a wide gap, and make the real one narrower still."], "caution": "Some of these results are doubtful; see the notes after them.", "values": {"electron_mass_mₑ": 2.1, "electron_masses_by_direction_mₑ": {"at 5° from the normal to the bc plane": 1.5, "along b": 2.2, "at 5° from c": 3.4}, "electron_density_of_states_mass_mₑ": 2.0, "effective_density_of_conduction_states_at_300_K_per_cm3": 7e+19, "conduction_bottom_at": "Γ", "distance_to_the_next_conduction_band_eV": 0.0, "hole_mass_mₑ": 6.1, "hole_masses_by_direction_mₑ": {"along a": 3.6, "along c": 5.8, "along b": 26}, "hole_density_of_states_mass_mₑ": 5.9, "effective_density_of_valence_states_at_300_K_per_cm3": 3.6e+20, "valence_top_at": "Γ", "distance_to_the_next_valence_band_eV": 0.0}, "structure": {"cell": {"a": 6.82, "b": 12.525, "c": 12.459, "beta": 90.4}, "sites": [["K", "4e", 0.3018, 0.2089, 0.4591], ["Dy", "4e", 0.2097, 0.6614, 0.7532], ["Dy", "4e", 0.2872, 0.5363, 0.2626], ["Cl", "4e", 0.0153, 0.6713, 0.3349], ["Cl", "4e", 0.0627, 0.067, 0.6217], ["Cl", "4e", 0.0605, 0.0918, 0.8852], ["Cl", "4e", 0.2357, 0.6844, 0.0994], ["Cl", "4e", 0.4222, 0.5223, 0.8716], ["Cl", "4e", 0.4556, 0.5707, 0.6132], ["Cl", "4e", 0.5072, 0.7085, 0.3197]], "relaxed_in": "r²SCAN+rVV10", "starting_structure": "a measured one from the Crystallography Open Database"}, "ground_state": {"method": "r²SCAN+rVV10", "program": "our DFT code", "energy_above_hull_meV_per_atom": 0, "magnetic_order_without_4f_moments": "none"}, "notes_on_the_results": {"notes": ["The remaining notes are on the crystal's structure and ground state.", "The crystal's relaxation moved far from the starting structure."], "on_the_method": {"known_error": "We have no test on bands as narrow as its holes', whose masses depend strongly on the functional, and whose real carriers often hop as small polarons."}}, "run_times": {"this_property": ["Our DFT code, r²SCAN+rVV10 single point with band energies, 6 runs (40 atoms, 8 k-points): from 25 s (bands at 20 k-points) to 2.4 min (bands at 320 k-points) on 16 vCPUs (AMD EPYC), summing to 8.4 min.", "BoltzTraP2, band interpolation and Boltzmann transport (40 atoms, 27 bands, 276 irreducible k-points): 14 s on 4 vCPUs (AMD EPYC).", "Together these used 2.2 vCPU-hours."]}}